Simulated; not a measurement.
{"formula": "Sc4AlC2S", "space_group": "P-6m2", "property": "optical response and colour of a metal", "method": {"name": "r²SCAN", "program": "dft", "known_error": "In our tests on 21 metals, its reflectance near 633 nm missed the measured one by 4 percentage points in the median, but by 19 to 28 in copper, TiN and AuAl₂, and in an earlier test by 38 in VN."}, "notes": ["The spectrum is that of independent particles, without local fields or spin–orbit coupling. The free electrons' damping isn't calculated, but taken as 0.1 eV. The transitions between bands are smeared by 0.1 eV, and their lifetimes, which would smooth peaks and dips, are left out.", "A reflectance is a flat surface's at normal incidence, and the colour is that of its mirror reflection in daylight. They and ε are means over polarisations. The film is free-standing and has that mean ε, and the sunlight is AM1.5G. The sphere is far smaller than the wavelength, and a value for a range is a mean over photon energy.", "The lowest plasmon is taken as the first energy at which ε₁ rises through zero with an ε₂ under 2, or under 5 if that zero is sharp. The strongest peak of energy loss can lie far higher."], "structure": {"cell": {"a": 3.376, "c": 13.486}, "sites": [["Sc", "2g", 0, 0, 0.3684], ["Sc", "2h", "1/3", "2/3", 0.1864], ["Al", "1a", 0, 0, 0], ["C", "2i", "2/3", "1/3", 0.2763], ["S", "1d", "1/3", "2/3", 0.5]], "relaxed_in": "r²SCAN", "starting_structure": "a calculated one from the Open Quantum Materials Database"}, "values": {"unscreened_plasma_energy_of_free_electrons_eV": 3.16, "least_unscreened_plasma_energy_over_polarisations_eV": 0.15, "polarisation_of_plasmon_and_onset": "across c", "lowest_plasmon_eV": 7.04, "interband_onset_eV": null, "reflectance_percent": {"450 nm": 36, "550 nm": 40, "633 nm": 42, "650 nm": 42}, "permittivity_at_633_nm": {"ε1": 5.6, "ε2": 11}, "interband_ε2": {"0.5 eV": 4.2, "0.75 eV": 17, "1 eV": 14, "1.25 eV": 13, "1.5 eV": 12, "2 eV": 11, "3 eV": 8.8, "5 eV": 7.3}, "colour_CIELAB": {"L*": 69, "a*": 0, "b*": 5, "C*": 5}, "sunlight_absorbed_by_an_opaque_piece_percent": 57, "daylight_through_a_10_nm_film_percent": 37, "width_of_hyperbolic_range_eV": 0.29, "absorption_of_a_small_sphere_in_water_um2_per_um3": {"400 to 700 nm": 18, "700 to 1350 nm": 6.9}, "mean_interband_ε2_from_800_to_2500_nm": 13}, "ground_state": {"method": "r²SCAN", "program": "dft", "energy_above_hull_meV_per_atom": 90, "magnetic_order": "none"}, "notes_on_the_results": {"notes": ["The free electrons' plasma energy is 3.16 eV (3.9 across c and 0.1 along c). The plasmon is given for light polarised across c, where the crystal conducts best. That polarisation's ε₁ first rises through zero at 0.67 eV, but with an ε₂ of 16 that is too damped to count as a plasmon. The lowest zero that is sharp, or has little loss, is the plasmon at 7.04 eV. By axis, the lowest plasmons are: 7.04 eV (a zero at 0.67 eV is too damped) across c and none under 8 eV (a zero at 5.39 eV is too damped) along c.", "Up to 8 eV, the mean ε₂ of the transitions between bands has local peaks of 20 at 0.8 eV, 9.7 at 4.0 eV and 9.5 at 5.9 eV. For light polarised across c, the ε₂ of the transitions between bands is already over 1 at 0.3 eV, the lowest energy that is looked at, so no onset is given. A clear window, in which it stays under 1 just above the plasmon, is looked for only where the plasmon lies under 5 eV.", "Between 0.5 and 5 eV, a small sphere of it in water absorbs with its most prominent peak at 3.12 eV, where its cross-section for each volume is 28 μm² per μm³ and ε is 0.86 + 7.1i for the polarisation that absorbs most. By 5 eV that cross-section has risen further, to 50. The sphere's plasmon needs ε₁ near −3.5 and a small ε₂.", "From 0.3 eV, the lowest energy that is looked at, to 0.59 eV the crystal is hyperbolic: ε₁ is negative for one polarisation and positive for another, and in both larger in size than ε₂. The loss matters least at 0.37 eV, where ε is −80 + 30i across c and 22 + 5.3i along c. Its upper end is set by the negative ε₁, and just beyond it ε is −11 + 12i across c."]}, "run_times": {"this_property": ["r²SCAN single point with independent-particle optics (8 atoms, 676 k-points, 92 bands, k·p interpolation between the k-points): 2.0 min on 4 vCPUs (Intel Xeon)."]}}